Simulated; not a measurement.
{"formula": "Li2Ti2NiPdGa2", "space_group": "P-4m2", "property": "Bader charges", "method": {"name": "r²SCAN, with Bader's analysis of the density", "program": "our DFT code", "known_error": "In our tests on over 100 crystals, our DFT code's and VASP's mean charges of an element differed by 0.01 e in the median, and by about 0.3 e at most, in perchlorates, where our DFT code's match a calculation with all the electrons."}, "notes": ["A Bader charge is not an oxidation state: in a salt it's usually smaller, and in an alloy it also counts how the atoms share the space.", "Our own script averages the atoms' charges, and gives any maximum of the density on a bond between two like atoms of a non-metal or metalloid to those atoms.", "The remaining notes are on the crystal's structure and ground state.", "In an intermetallic compound, boride, carbide or silicide of a transition metal, the gap in r²SCAN can be too wide as well as too narrow."], "structure": {"cell": {"a": 4.21, "c": 6.022}, "sites": [["Li", "1a", 0, 0, 0], ["Li", "1c", 0.5, 0.5, 0.5], ["Ti", "2g", 0, 0.5, 0.2376], ["Ni", "1b", 0.5, 0.5, 0], ["Pd", "1d", 0, 0, 0.5], ["Ga", "2g", 0, 0.5, 0.7596]], "relaxed_in": "r²SCAN", "starting_structure": "a calculated one from the Open Quantum Materials Database"}, "values": {"mean_charges_e": {"Li": 0.82, "Ti": 1.28, "Ni": -1.37, "Pd": -1.75, "Ga": -0.55}, "mean_basin_volumes_Å3": {"Li": 3.0, "Ti": 11.4, "Ni": 18.2, "Pd": 23.2, "Ga": 18.3}}, "ground_state": {"method": "r²SCAN", "program": "our DFT code", "energy_above_hull_meV_per_atom": 5, "magnetic_order": "none"}, "run_times": {"this_property": ["Our DFT code, r²SCAN single point with Bader charges (8 atoms, 384 k-points): 11 s on 4 vCPUs (AMD EPYC)."]}}